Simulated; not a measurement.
{"series": "on amorphous InGaZnO₄ with 6.9 OH per nm²: a precursor of Si binds at O–H and loses Cl as HCl", "what_changes": "the rest of the precursor", "about": "These values are gathered from the members' own records, and the series may have further members that aren't given here. A pair of members is compared in the methods that have both. The methods disagree on it if two put it in opposite orders, each by more than any stated margin, and it's otherwise too close to tell if one is within that margin. Signs are counted likewise. A percentage is null where the mean size is within the margin. Agreement between methods doesn't show that they're right.", "quantities": [{"quantity": "the saddle's energy from the gas, in eV", "methods_and_checks": ["Plane-wave PAW DFT on slabs in VASP 6.6.1, with no zero-point terms. A learned potential proposed the structures, r²SCAN+rVV10 converged them, and any other method is a single point on those. This sort of step missed our check against measurements. Against 4 measured apparent activation energies, of silanes with silica's OH and of water with Al–CH₃, with zero-point terms added, r²SCAN+rVV10 was off by 0.27 eV on average (31% of their mean size), and too low in 2. On the same structures the error was 0.26 eV (30%) in HSE06-D3(BJ), 0.28 eV (33%) in rev-vdW-DF2, 0.48 eV (56%) in RPBE. Of 5 differences over 0.3 eV between those cases, r²SCAN+rVV10 had the right sign in 3, and was off by 0.45 eV (55%) on average. One reference was measured in supercritical CO₂, and one is our slope through two measured rates. No barrier of a metal precursor, or on a nitride, was checked. As a rough test of energies, one molecule's ligand exchanges in r²SCAN+rVV10 released this share of a whole cycle's measured heat, which includes the film's condensation: 72% for Al₂O₃. These checks, and any counts of repeated searches, are from calculations in our DFT code, another code. On our DFT code's structures for 81 cases, VASP's barriers and energies differed from that code's by a mean 0.016 eV in r²SCAN+rVV10 (1.4% of their mean size), by 0.009 eV or less in HSE06-D3(BJ) and RPBE (under 1%), and by 0.031 eV in rev-vdW-DF2 (3%). In the 38 quickest of 64 cases that were repeated whole, r²SCAN+rVV10's values differed by a median 0.013 eV (1%). But three of those searches ended with another path or site, and had values up to fourfold, or 1.5 eV, apart. RPBE has no dispersion term, so can put a state that dispersion binds, as it does a large adsorbed molecule, far too high. The methods' agreement is therefore also counted without it."], "members": [{"member": "SiCl₄", "note": "Its own record lists a doubt. It lies at whichever site of one amorphous patch its own search chose, so a difference from another member can be that of their sites.", "r²SCAN+rVV10": -0.32, "HSE06-D3(BJ)": -0.42, "rev-vdW-DF2": -0.29, "RPBE": 0.49}, {"member": "SiHCl₃", "note": "Its own record lists a doubt. It lies at whichever site of one amorphous patch its own search chose, so a difference from another member can be that of their sites.", "r²SCAN+rVV10": -0.33, "HSE06-D3(BJ)": -0.42, "rev-vdW-DF2": -0.29, "RPBE": 0.41}, {"member": "SiH₂Cl₂", "note": "Its own record lists a doubt. It lies at whichever site of one amorphous patch its own search chose, so a difference from another member can be that of their sites.", "r²SCAN+rVV10": -0.38, "HSE06-D3(BJ)": -0.45, "rev-vdW-DF2": -0.34, "RPBE": 0.32}, {"member": "SiMe₃Cl", "note": "No path was found."}], "agreement": {"margin": 0.03, "all methods but RPBE": {"on_each_member's_sign": {"agree": 3, "disagree": 0}, "on_each_pair's_order": {"agree": 0, "disagree": 0, "too_close_to_tell": 3}}, "all methods": {"on_each_member's_sign": {"agree": 0, "disagree": 3}, "on_each_pair's_order": {"agree": 0, "disagree": 0, "too_close_to_tell": 3}}, "HSE06-D3(BJ) against r²SCAN+rVV10": {"on_each_member's_sign": {"agree": 3, "disagree": 0}, "on_each_pair's_order": {"agree": 0, "disagree": 0, "too_close_to_tell": 3}, "mean_difference": -0.0867, "mean_absolute_difference_as_percent_of_the_mean_size": 25.2, "mean_absolute_difference_in_changes_between_members_as_percent_of_their_mean_size": 50.0}, "rev-vdW-DF2 against r²SCAN+rVV10": {"on_each_member's_sign": {"agree": 3, "disagree": 0}, "on_each_pair's_order": {"agree": 2, "disagree": 0, "too_close_to_tell": 1}, "mean_difference": 0.0367, "mean_absolute_difference_as_percent_of_the_mean_size": 10.7, "mean_absolute_difference_in_changes_between_members_as_percent_of_their_mean_size": 16.7}, "RPBE against r²SCAN+rVV10": {"on_each_member's_sign": {"agree": 0, "disagree": 3}, "on_each_pair's_order": {"agree": 2, "disagree": 0, "too_close_to_tell": 1}, "mean_difference": 0.75, "mean_absolute_difference_as_percent_of_the_mean_size": 218.4, "mean_absolute_difference_in_changes_between_members_as_percent_of_their_mean_size": 183.3}}}, {"quantity": "the adsorption energy, in eV", "methods_and_checks": ["Plane-wave PAW DFT on slabs in VASP 6.6.1, with no zero-point terms. A learned potential proposed the structures, r²SCAN+rVV10 converged them, and any other method is a single point on those. This sort of step missed our check against measurements. Against 4 measured apparent activation energies, of silanes with silica's OH and of water with Al–CH₃, with zero-point terms added, r²SCAN+rVV10 was off by 0.27 eV on average (31% of their mean size), and too low in 2. On the same structures the error was 0.26 eV (30%) in HSE06-D3(BJ), 0.28 eV (33%) in rev-vdW-DF2, 0.48 eV (56%) in RPBE. Of 5 differences over 0.3 eV between those cases, r²SCAN+rVV10 had the right sign in 3, and was off by 0.45 eV (55%) on average. One reference was measured in supercritical CO₂, and one is our slope through two measured rates. No barrier of a metal precursor, or on a nitride, was checked. As a rough test of energies, one molecule's ligand exchanges in r²SCAN+rVV10 released this share of a whole cycle's measured heat, which includes the film's condensation: 72% for Al₂O₃. These checks, and any counts of repeated searches, are from calculations in our DFT code, another code. On our DFT code's structures for 81 cases, VASP's barriers and energies differed from that code's by a mean 0.016 eV in r²SCAN+rVV10 (1.4% of their mean size), by 0.009 eV or less in HSE06-D3(BJ) and RPBE (under 1%), and by 0.031 eV in rev-vdW-DF2 (3%). In the 38 quickest of 64 cases that were repeated whole, r²SCAN+rVV10's values differed by a median 0.013 eV (1%). But three of those searches ended with another path or site, and had values up to fourfold, or 1.5 eV, apart. RPBE has no dispersion term, so can put a state that dispersion binds, as it does a large adsorbed molecule, far too high. The methods' agreement is therefore also counted without it."], "members": [{"member": "SiCl₄", "note": "Its own record lists a doubt. It lies at whichever site of one amorphous patch its own search chose, so a difference from another member can be that of their sites.", "r²SCAN+rVV10": -1.25, "HSE06-D3(BJ)": -1.22, "rev-vdW-DF2": -0.91, "RPBE": 1.04}, {"member": "SiHCl₃", "note": "Its own record lists a doubt. In its adsorbed state a bond of the surface's own has already changed. It lies at whichever site of one amorphous patch its own search chose, so a difference from another member can be that of their sites.", "r²SCAN+rVV10": -1.35, "HSE06-D3(BJ)": -1.35, "rev-vdW-DF2": -1.04, "RPBE": 0.66}, {"member": "SiH₂Cl₂", "note": "Its own record lists a doubt. It lies at whichever site of one amorphous patch its own search chose, so a difference from another member can be that of their sites.", "r²SCAN+rVV10": -1.11, "HSE06-D3(BJ)": -1.13, "rev-vdW-DF2": -0.93, "RPBE": 0.27}, {"member": "SiMe₃Cl", "note": "In its adsorbed state a bond of the gas is already over 20% longer. It lies at whichever site of one amorphous patch its own search chose, so a difference from another member can be that of their sites.", "r²SCAN+rVV10": -0.84, "HSE06-D3(BJ)": -0.83, "rev-vdW-DF2": -0.63, "RPBE": 0.89}], "agreement": {"margin": 0.03, "all methods but RPBE": {"on_each_member's_sign": {"agree": 4, "disagree": 0}, "on_each_pair's_order": {"agree": 5, "disagree": 0, "too_close_to_tell": 1}}, "all methods": {"on_each_member's_sign": {"agree": 0, "disagree": 4}, "on_each_pair's_order": {"agree": 3, "disagree": 3}}, "HSE06-D3(BJ) against r²SCAN+rVV10": {"on_each_member's_sign": {"agree": 4, "disagree": 0}, "on_each_pair's_order": {"agree": 6, "disagree": 0}, "mean_difference": 0.005, "mean_absolute_difference_as_percent_of_the_mean_size": 1.3, "mean_absolute_difference_in_changes_between_members_as_percent_of_their_mean_size": 9.6}, "rev-vdW-DF2 against r²SCAN+rVV10": {"on_each_member's_sign": {"agree": 4, "disagree": 0}, "on_each_pair's_order": {"agree": 5, "disagree": 0, "too_close_to_tell": 1}, "mean_difference": 0.26, "mean_absolute_difference_as_percent_of_the_mean_size": 22.9, "mean_absolute_difference_in_changes_between_members_as_percent_of_their_mean_size": 34.7}, "RPBE against r²SCAN+rVV10": {"on_each_member's_sign": {"agree": 0, "disagree": 4}, "on_each_pair's_order": {"agree": 3, "disagree": 3}, "mean_difference": 1.85, "mean_absolute_difference_as_percent_of_the_mean_size": 162.9, "mean_absolute_difference_in_changes_between_members_as_percent_of_their_mean_size": 180.2}}}, {"quantity": "the reaction energy, in eV", "methods_and_checks": ["Plane-wave PAW DFT on slabs in VASP 6.6.1, with no zero-point terms. A learned potential proposed the structures, r²SCAN+rVV10 converged them, and any other method is a single point on those. This sort of step missed our check against measurements. Against 4 measured apparent activation energies, of silanes with silica's OH and of water with Al–CH₃, with zero-point terms added, r²SCAN+rVV10 was off by 0.27 eV on average (31% of their mean size), and too low in 2. On the same structures the error was 0.26 eV (30%) in HSE06-D3(BJ), 0.28 eV (33%) in rev-vdW-DF2, 0.48 eV (56%) in RPBE. Of 5 differences over 0.3 eV between those cases, r²SCAN+rVV10 had the right sign in 3, and was off by 0.45 eV (55%) on average. One reference was measured in supercritical CO₂, and one is our slope through two measured rates. No barrier of a metal precursor, or on a nitride, was checked. As a rough test of energies, one molecule's ligand exchanges in r²SCAN+rVV10 released this share of a whole cycle's measured heat, which includes the film's condensation: 72% for Al₂O₃. These checks, and any counts of repeated searches, are from calculations in our DFT code, another code. On our DFT code's structures for 81 cases, VASP's barriers and energies differed from that code's by a mean 0.016 eV in r²SCAN+rVV10 (1.4% of their mean size), by 0.009 eV or less in HSE06-D3(BJ) and RPBE (under 1%), and by 0.031 eV in rev-vdW-DF2 (3%). In the 38 quickest of 64 cases that were repeated whole, r²SCAN+rVV10's values differed by a median 0.013 eV (1%). But three of those searches ended with another path or site, and had values up to fourfold, or 1.5 eV, apart. RPBE has no dispersion term, so can put a state that dispersion binds, as it does a large adsorbed molecule, far too high. The methods' agreement is therefore also counted without it."], "members": [{"member": "SiCl₄", "note": "Its own record lists a doubt. It lies at whichever site of one amorphous patch its own search chose, so a difference from another member can be that of their sites.", "r²SCAN+rVV10": -0.89, "HSE06-D3(BJ)": -1.05, "rev-vdW-DF2": -0.82, "RPBE": -0.4}, {"member": "SiHCl₃", "note": "Its own record lists a doubt. In RPBE another of its products lies lower. It lies at whichever site of one amorphous patch its own search chose, so a difference from another member can be that of their sites.", "r²SCAN+rVV10": -0.87, "HSE06-D3(BJ)": -0.93, "rev-vdW-DF2": -0.75, "RPBE": -0.11}, {"member": "SiH₂Cl₂", "note": "Its own record lists a doubt. In RPBE another of its products lies lower. It lies at whichever site of one amorphous patch its own search chose, so a difference from another member can be that of their sites.", "r²SCAN+rVV10": -0.66, "HSE06-D3(BJ)": -0.7, "rev-vdW-DF2": -0.58, "RPBE": -0.05}, {"member": "SiMe₃Cl", "note": "In its adsorbed state a bond of the gas is already over 20% longer. It lies at whichever site of one amorphous patch its own search chose, so a difference from another member can be that of their sites.", "r²SCAN+rVV10": -0.37, "HSE06-D3(BJ)": -0.42, "rev-vdW-DF2": -0.28, "RPBE": 0.41}], "agreement": {"margin": 0.03, "all methods but RPBE": {"on_each_member's_sign": {"agree": 4, "disagree": 0}, "on_each_pair's_order": {"agree": 5, "disagree": 0, "too_close_to_tell": 1}}, "all methods": {"on_each_member's_sign": {"agree": 3, "disagree": 1}, "on_each_pair's_order": {"agree": 5, "disagree": 0, "too_close_to_tell": 1}}, "HSE06-D3(BJ) against r²SCAN+rVV10": {"on_each_member's_sign": {"agree": 4, "disagree": 0}, "on_each_pair's_order": {"agree": 5, "disagree": 0, "too_close_to_tell": 1}, "mean_difference": -0.0775, "mean_absolute_difference_as_percent_of_the_mean_size": 11.1, "mean_absolute_difference_in_changes_between_members_as_percent_of_their_mean_size": 20.9}, "rev-vdW-DF2 against r²SCAN+rVV10": {"on_each_member's_sign": {"agree": 4, "disagree": 0}, "on_each_pair's_order": {"agree": 5, "disagree": 0, "too_close_to_tell": 1}, "mean_difference": 0.09, "mean_absolute_difference_as_percent_of_the_mean_size": 12.9, "mean_absolute_difference_in_changes_between_members_as_percent_of_their_mean_size": 9.0}, "RPBE against r²SCAN+rVV10": {"on_each_member's_sign": {"agree": 3, "disagree": 1}, "on_each_pair's_order": {"agree": 5, "disagree": 0, "too_close_to_tell": 1}, "mean_difference": 0.66, "mean_absolute_difference_as_percent_of_the_mean_size": 94.6, "mean_absolute_difference_in_changes_between_members_as_percent_of_their_mean_size": 57.6}}}]}